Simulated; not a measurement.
{"film": "amorphous GeSe₂", "guest": "Pb", "method": "Plane-wave PAW DFT in our DFT code, at Γ, in fixed periodic cells with one added atom of the guest. Many starts were proposed by a learned potential, and r²SCAN found every structure here, with a cutoff of 330 eV, coarse grids and a held total spin. Energies are single points at those structures, with a free spin and the program's search for lower electronic states, in r²SCAN, r²SCAN+rVV10 and PBEsol at 570 eV, and in HSE06 and DD-PBE0 at 510 eV. (The cutoffs are smooth, and the program's warnings quote their upper ends, 10% higher.) Another method may prefer another site, spin or path than r²SCAN's. DD-PBE0 is PBE0 with 1/ε∞ of exact exchange, here 0.18. A full shell with a wide gap was tested for a magnetic state only in r²SCAN. There is no spin–orbit coupling, and no thermal or zero-point term. A cell's highest filled and lowest empty Kohn–Sham levels are given where they lie at the guest, shifted for its images, which can put them outside the gap.", "cells": "The film is modelled by 6 periodic cells, with no surface, which were chosen from 10 for a low energy and a wide gap. First a learned NEP potential quenched them from the melt at a median rate of about 0.5 K/ps under 0.3 GPa, and the learned PET-MAD-S 1.6 annealed those. r²SCAN, in an earlier build of our DFT code, then aged each by keeping whichever of over 100 local disturbances lowered it, and r²SCAN+rVV10 relaxed it to zero stress. This record uses 3 of them. ", "check_against_measurements": "We found no measured energy of solution or charge level to check these against. In As₂Se₃, cells with Cu, Ag or Au are stablest at −1 at mid-gap, while tracers of all three drift as about +1 in the real glass. In HSE06, +1 lies under 0.1 eV higher (4% of the gap or less). The guest's Bader charge is nearly the same at both, so the glass holds the two further electrons. Ten ions' bonds in silica, two silicate glasses and As₂Se₃ were a mean of 3.7% from those in X-ray absorption, and mostly too long, which missed our mark of 3%. The measured ions have compensating charges nearby, which these lack, and six are in a glass of another composition.", "known_errors": "Cells scatter by a median 0.14 eV, and in 10 trials another seed's first search moved the stablest energy by a mean of 0.15 eV (each about 6% of a typical one), and at worst by 0.65 eV. In cells four times as large, 9 energies at charge +1 moved by a mean of 0.02 eV (about 1%), 16 at +2 by 0.10 eV (2%), and 10 at higher charges by 0.25 eV (5%), and at worst by 0.53 eV. About a tenth of charged sites have a potential that is centred away from the guest, and can be further off. VASP's r²SCAN, at the same structures, differed from 21 energies of solution by a mean of 0.04 eV (1.5%). A search twice as hard found a site over 0.1 eV lower for 16 of 81 charges, and ended that much higher for 3. Real films have rarer and deeper sites, and other defects, than a few small cells do, and their density may differ.", "film_alone": {"atoms_in_a_cell": {"Ge": 34, "Se": 68}, "density_g_per_cm3": 4.15, "r²SCAN_permittivity_at_Γ_as_a_median_of_three_cells": {"static": 7.86, "optical": 5.7}, "flaws_summed_over_these_cells": {"Ge with 2 bonds": 5, "Ge with 3 bonds": 3, "Se with 3 bonds": 4, "Se with 1 bonds": 1}}, "definitions": "An energy of solution is that of moving one atom from its own crystal (fcc Pb, relaxed in each semilocal method on a dense mesh), or from the vacuum, to the lowest site found in a cell. Any electrons go to or from the middle of that method's gap. A real contact sets another Fermi level, and each eV higher adds the charge × 1 eV, so a negative energy needn't mean that the metal dissolves. A charge is the whole cell's, and needn't be the guest's oxidation state. Its images are corrected by Kumagai and Oba's scheme. Charges from 0 to +4 were tried. A learned potential relaxed over 100 starts in a cell, in its voids and its bonds, and at each charge r²SCAN relaxed the lowest few and some others. The guest replaces no atom, so a slow reaction with the film could end lower. A charge has values only if r²SCAN leaves no loose electron, hole or spin in the film in at least half of the cells, though the film's own bonds may take up or give a pair of electrons. A level under 0 or over the gap lies in a band. Two of the film's atoms count as bonded up to 0.33 Å over their covalent radii's sum, unless both are Si, Ge, B or P and they share two or more N, O or C neighbours. A bond is listed as broken or made only if their distance also changes by over 0.5 Å, and a metal's contacts with metals, Si or Ge aren't listed.", "stablest_charge_at_mid-gap": {"r²SCAN": "0", "r²SCAN+rVV10": "0", "PBEsol": "0", "HSE06": "0", "DD-PBE0": "0"}, "its_mean_energy_of_solution_eV": {"from_its_crystal": {"r²SCAN": -0.82, "r²SCAN+rVV10": -0.93, "PBEsol": -0.7}, "from_the_free_atom": {"r²SCAN": -3.64, "r²SCAN+rVV10": -4.03, "PBEsol": -4.04, "HSE06": -3.45, "DD-PBE0": -3.45}}, "references'_moments_μB": {"the_free_atom": 2.0}, "methods_agree_on": {"the_stablest_charge": true, "the_sign_from_its_crystal": true, "the_sign_from_the_free_atom": true}, "by_charge": {"0": {"mean_from_its_crystal_eV": {"r²SCAN": -0.82, "r²SCAN+rVV10": -0.93, "PBEsol": -0.7}, "mean_from_the_free_atom_eV": {"r²SCAN": -3.64, "r²SCAN+rVV10": -4.03, "PBEsol": -4.04, "HSE06": -3.45, "DD-PBE0": -3.45}, "r²SCAN_lowest_sites": {"cell 1": {"from_its_crystal_eV": -0.64, "film's_bonds_changed": {"broken": {"Se–Se": 1}}, "neighbours_Å": "Se 2.78, Se 2.87, Se 3.12, Se 3.12", "guest's_Bader_charge_e": 0.91, "cell's_moment_μB": 0, "highest_filled_level": {"share_on_the_guest": 0.01}, "atoms_within_3.6_Å_of_the_guest_xyz": "Se 1.04 -2.20 1.35; Se 1.43 1.45 2.02; Se 2.75 0.16 -1.46; Se -2.59 -0.80 1.54; Ge -0.70 -1.65 2.78; Ge 1.44 1.87 -2.55; Se -0.44 0.61 -3.41; Se 0.54 3.33 -0.90; Ge 3.32 1.10 0.74"}, "cell 2": {"from_its_crystal_eV": -0.94, "film's_bonds_changed": {"broken": {"Se–Se": 1}}, "neighbours_Å": "Se 2.78, Se 2.90, Se 3.05", "guest's_Bader_charge_e": 0.97, "cell's_moment_μB": 0, "atoms_within_3.6_Å_of_the_guest_xyz": "Se 2.21 0.13 1.69; Se -1.52 -1.32 2.09; Se 0.93 -2.87 -0.48; Se -0.88 -1.37 -2.89; Ge -0.23 -3.19 1.54; Se -3.34 1.33 0.06"}, "cell 3": {"from_its_crystal_eV": -0.89, "film's_bonds_changed": {"broken": {"Se–Se": 1}}, "neighbours_Å": "Se 2.80, Se 2.92, Se 3.11, Se 3.11, Se 3.14", "guest's_Bader_charge_e": 0.95, "cell's_moment_μB": 0, "highest_filled_level": {"share_on_the_guest": 0.02}, "atoms_within_3.6_Å_of_the_guest_xyz": "Se -0.60 -0.41 2.70; Se 2.65 1.21 0.09; Se -1.05 2.87 0.59; Se -2.38 -2.00 -0.14; Se 1.65 -2.67 -0.01; Ge -0.59 -3.21 -0.81; Ge -1.09 1.82 2.78"}}}, "+2": {"mean_from_its_crystal_eV": {"r²SCAN": 0.07, "r²SCAN+rVV10": -0.06, "PBEsol": -0.07}, "mean_from_the_free_atom_eV": {"r²SCAN": -2.75, "r²SCAN+rVV10": -3.15, "PBEsol": -3.42, "HSE06": -2.62, "DD-PBE0": -2.66}, "r²SCAN_lowest_sites": {"cell 1": {"from_its_crystal_eV": 0.02, "charge_correction_in_that_eV": 0.66, "film's_bonds_changed": "none", "neighbours_Å": "Se 2.94, Se 2.96, Se 3.07", "guest's_Bader_charge_e": 1.02, "cell's_moment_μB": 0, "atoms_within_3.6_Å_of_the_guest_xyz": "Se -2.37 0.71 1.58; Se 1.26 0.07 2.68; Se 0.92 2.36 1.73; Se -1.09 -3.15 0.51; Se -0.71 2.19 -2.65"}, "cell 2": {"from_its_crystal_eV": 0.45, "charge_correction_in_that_eV": 0.66, "film's_bonds_changed": "none", "neighbours_Å": "Se 2.90, Se 2.93, Se 2.94, Se 3.25", "guest's_Bader_charge_e": 0.98, "cell's_moment_μB": 0, "atoms_within_3.6_Å_of_the_guest_xyz": "Se -1.93 1.49 1.56; Se 1.28 -1.12 2.38; Se -1.82 -2.30 -0.15; Se 0.88 1.57 -2.71; Se 1.82 2.08 2.17"}, "cell 3": {"from_its_crystal_eV": -0.27, "charge_correction_in_that_eV": 0.66, "film's_bonds_changed": {"broken": {"Ge–Se": 1}, "made": {"Ge–Se": 1}}, "neighbours_Å": "Se 2.78, Se 3.04, Se 3.13, Se 3.24", "guest's_Bader_charge_e": 0.98, "cell's_moment_μB": 0, "atoms_within_3.6_Å_of_the_guest_xyz": "Se -1.39 -0.52 -2.35; Se -0.45 3.00 -0.02; Se 2.04 1.05 -2.13; Se -3.07 0.64 0.83; Ge 0.63 -0.45 -3.44"}}}, "+4": {"mean_from_its_crystal_eV": {"r²SCAN": 2.33, "r²SCAN+rVV10": 2.22, "PBEsol": 1.96}, "mean_from_the_free_atom_eV": {"r²SCAN": -0.48, "r²SCAN+rVV10": -0.88, "PBEsol": -1.38, "HSE06": -0.47, "DD-PBE0": -0.51}, "r²SCAN_lowest_sites": {"cell 1": {"from_its_crystal_eV": 2.36, "charge_correction_in_that_eV": 2.37, "film's_bonds_changed": {"broken": {"Ge–Se": 1}, "made": {"Ge–Se": 2}}, "neighbours_Å": "Se 2.97, Se 3.04, Se 3.08", "guest's_Bader_charge_e": 1.05, "cell's_moment_μB": 0, "atoms_within_3.6_Å_of_the_guest_xyz": "Se 0.63 2.13 1.98; Se -2.51 0.45 1.65; Se 1.05 -0.14 2.90; Se 2.56 1.74 -1.09; Se -1.09 2.07 -2.35"}, "cell 2": {"from_its_crystal_eV": 2.69, "charge_correction_in_that_eV": 1.96, "film's_bonds_changed": {"made": {"Ge–Se": 1}}, "neighbours_Å": "Se 3.02, Se 3.12, Se 3.15, Se 3.16, Se 3.23", "guest's_Bader_charge_e": 1.05, "cell's_moment_μB": 0, "atoms_within_3.6_Å_of_the_guest_xyz": "Se 2.04 2.20 0.35; Se -2.82 1.27 0.41; Se 1.72 -1.42 -2.22; Se -0.23 0.80 3.05; Se -1.08 1.04 -2.86; Se -0.63 -2.35 2.39"}, "cell 3": {"from_its_crystal_eV": 1.95, "charge_correction_in_that_eV": 1.69, "film's_bonds_changed": {"broken": {"Ge–Se": 1, "Se–Se": 1}, "made": {"Ge–Se": 2, "Se–Se": 1}}, "neighbours_Å": "Se 2.75, Se 2.94, Se 3.11", "guest's_Bader_charge_e": 0.98, "cell's_moment_μB": 0, "atoms_within_3.6_Å_of_the_guest_xyz": "Se 0.19 0.63 -2.67; Se -0.85 -2.81 -0.05; Se -3.01 0.19 0.75; Se 1.07 -1.84 2.74; Se 2.64 -2.20 -1.00"}}}}, "charges_with_no_value": {"+1": "In r²SCAN much of the spin lies in the film, away from the guest, in most or all of the cells.", "+3": "In r²SCAN a hole lies in the film, or in a new bond between its anions, in most or all of the cells."}, "doubts": ["Some of these results are doubtful; see the notes after them."], "notes_on_the_results": {"doubts": ["No lower charge than the stablest was tried.", "At charge 0 in cell 1, the guest binds to or undoes a flaw of the cell's own (Se with 3 bonds), which may hold some of the charge, and may be rarer in a real film.", "At charge 0 in cell 1, the film ends 0.15 eV lower in r²SCAN once the guest is taken out again, and that gain isn't counted.", "At charge 0 in cell 3, the guest binds to or undoes a flaw of the cell's own (Se with 1 bonds), which may hold some of the charge, and may be rarer in a real film.", "At charge +2 in cell 1, the guest binds to or undoes a flaw of the cell's own (Ge with 2 bonds), which may hold some of the charge, and may be rarer in a real film.", "At charge +2 in cell 3, the guest binds to or undoes a flaw of the cell's own (Se with 1 bonds), which may hold some of the charge, and may be rarer in a real film.", "At charge +4 in cell 1, the guest binds to or undoes a flaw of the cell's own (Ge with 2 bonds, Se with 3 bonds), which may hold some of the charge, and may be rarer in a real film.", "At charge +4 in cell 2, the guest binds to or undoes a flaw of the cell's own (Ge with 3 bonds), which may hold some of the charge, and may be rarer in a real film.", "At charge +4 in cell 3, the guest binds to or undoes a flaw of the cell's own (Ge with 3 bonds, Se with 1 bonds), which may hold some of the charge, and may be rarer in a real film."]}, "run_times": ["the guest's starting places, by geometry alone, 3 runs: 8 to 12 s each on 4 vCPUs (AMD EPYC 9755).", "relaxations with a learned potential, and not DFT, 30 runs (103 atoms): 3 to 25 s each on one shared H100.", "relaxations at each charge, in r²SCAN at the searches' cutoff, in our DFT code, 3 runs (103 atoms): 130 to 202 s each on one H100.", "single points in r²SCAN, then r²SCAN+rVV10, then PBEsol, with the search for lower states, in our DFT code, 12 runs (102 to 103 atoms): 239 to 791 s each on 8 vCPUs (AMD EPYC, AMD EPYC 9755).", "single points in HSE06, then DD-PBE0, with the search for lower states, in our DFT code, 3 runs (102 atoms): 45 to 49 s each on one H200.", "single points in HSE06, then DD-PBE0, with the search for lower states, in our DFT code, 9 runs (103 atoms): 29 to 74 s each on one H100.", "relaxations of the film with the guest taken out, in r²SCAN at the searches' cutoff, in our DFT code, 3 runs (102 atoms): 716 to 1,258 s each on 4 vCPUs (AMD EPYC 9755).", "single points in r²SCAN, with the search for lower states, in our DFT code, 2 runs (102 atoms): 226 to 438 s each on 8 vCPUs (AMD EPYC 9755).", "the free atom in r²SCAN, in our DFT code (1 atoms): 520 s on 8 vCPUs (AMD EPYC).", "the free atom in r²SCAN+rVV10, in our DFT code (1 atoms): 533 s on 8 vCPUs (AMD EPYC).", "the free atom in PBEsol, in our DFT code (1 atoms): 472 s on 8 vCPUs (AMD EPYC).", "the free atom in HSE06, in our DFT code (1 atoms): 110 s on 8 vCPUs (AMD EPYC).", "the free atom in DD-PBE0, in our DFT code (1 atoms): 124 s on 8 vCPUs (AMD EPYC 9755).", "the guest's own crystal, relaxed in r²SCAN, in our DFT code (1 atoms): 16 s on 8 vCPUs (AMD EPYC).", "the guest's own crystal, relaxed in r²SCAN+rVV10, in our DFT code (1 atoms): 16 s on 8 vCPUs (AMD EPYC).", "the guest's own crystal, relaxed in PBEsol, in our DFT code (1 atoms): 12 s on 8 vCPUs (AMD EPYC)."]}